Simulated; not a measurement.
{"formula": "In4Se3S", "space_group": "P6_3mc", "property": "vacancy", "of": {"defect": "Se vacancy", "site": ["Se", "2b", "1/3", "2/3", 0.9615], "charge": 0}, "method": {"name": "r²SCAN+rVV10 supercell, relaxed in a fixed cell", "program": "dft", "known_error": "In 25 pure metals the vacancy's energy was 0.3 eV from the measured one on average and up to 1.1 eV off, and five vacancies other than O's in compounds with a gap were 0.2 to 1.1 eV too low; no alloy or metallic compound was checked, and of magnetic compounds only two oxides, whose O vacancies were 0.3 and 0.9 eV too high."}, "notes": ["It is in a supercell of 112 atoms that repeats every 10.5 Å.", "In the compound the chemical potential of Se is at most its element's, and wherever it is lower, the vacancy costs less by as much.", "Only the neutral defect was calculated, though in a crystal with a gap a charged one may cost less.", "An element's sites are numbered in the order in which the structure lists them."], "caution": "The crystal's structure or ground state is in some doubt; see the notes after the results.", "structure": {"cell": {"a": 3.981, "c": 33.458}, "sites": [["In", "2a", 0, 0, 0], ["In", "2a", 0, 0, 0.0834], ["In", "2b", "1/3", "2/3", 0.2467], ["In", "2b", "1/3", "2/3", 0.3299], ["Se", "2a", 0, 0, 0.2083], ["Se", "2a", 0, 0, 0.3684], ["Se", "2b", "1/3", "2/3", 0.9615], ["S", "2b", "1/3", "2/3", 0.1164]], "relaxed_in": "r²SCAN+rVV10", "starting_structure": "a calculated one, made by putting other elements into a structure from the Materials Project or the Crystallography Open Database and relaxing it with the learned potential PET-OMat"}, "values": {"formation_energy_with_its_atom_put_in_its_element_eV": 2.46, "the_same_with_no_atom_moved_eV": 2.98, "element_as": "trigonal Se (space group P3_121)", "change_of_net_moment_muB": 0.0}, "ground_state": {"method": "r²SCAN+rVV10", "program": "dft", "energy_above_hull_meV_per_atom": 8, "magnetic_order": "none"}, "notes_on_the_results": {"notes": ["Of the sites that DFT relaxed, the cheapest is Se3.", "Relaxing moves the nearest atoms: 3 In by 0.34 Å inwards. The distances that shorten by 0.4 Å or more, to under 3.6 Å, are 3 In–In from 3.98 to 3.35 Å.", "The crystal's gap in r²SCAN+rVV10 is 0.90 eV, and the vacancy leaves no level deep in it, and no free electrons or holes. Its filled levels lie in the valence band or near it, so any electrons that it frees lie that low, which doesn't rule out a deep donor.", "A learned potential (PET-OMat) gave DFT its first guesses, and found no other low minimum by pushing the atoms around this vacancy. From the undistorted crystal, DFT reached the same energy. Also relaxed: Se1, at the same energy (its largest move is In's 0.38 Å and its shortest new contact is In–In at 3.34 Å); Se2, 0.02 eV higher (its largest move is In's 0.37 Å and its shortest new contact is In–In at 3.34 Å).", "The remaining notes are on the crystal's structure and ground state.", "At its size, the gap in r²SCAN+rVV10 is typically 20 to 40% too narrow, by our tests, and can be under half the real one."]}, "run_times": {"this_property": ["Choice of a supercell: 1 s on 16 vCPUs (Intel Xeon).", "The learned potential PET-OMat, relaxations of a supercell with a vacancy (111 atoms, 3 defect positions): 64 s on 16 vCPUs (Intel Xeon).", "r²SCAN+rVV10 relaxation in a fixed cell, 7 runs (9 k-points): from 1.9 min (111 atoms, 5 steps) to 2.9 min (111 atoms, 6 steps) on 16 vCPUs (AMD EPYC), summing to 16 min.", "r²SCAN+rVV10 single point, 20 runs: from 14 s (16 atoms, 63 k-points) to 3.3 min (111 atoms, 32 k-points) on 16 vCPUs (AMD EPYC), summing to 43 min.", "Together these used 16 vCPU-hours.", "Its runs, timed or not, include those on the perfect crystal, but not any shared ones behind its element's energy."]}}